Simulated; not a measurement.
{"step": "AlH(CH3)2Br* → AlH(CH3)2* + Br*", "face": "Al₃Sc(111)", "about": "Part of a network of reactions for the thermal atomic layer deposition of Al3Sc on itself. The slab was cut from the crystal at rev-vdW-DF2's lattice (a = 4.094 Å), and is 7.3 Å thick, with its lowest 50% of atoms held and Al and Sc outermost. In rev-vdW-DF2 it had the lowest surface energy of 9 endings of 5 low-index faces that aren't polar, each in its smallest cell, at chemical potentials midway between those of the film's equilibria with its two neighbouring solids. In rev-vdW-DF2's tests of this slab with Cl, CO and an adatom, a finer k-mesh than the energies' moved an energy of adsorption by up to 0.03 eV (2.3%), a wider cell (where the site was the same) by 0.04 eV (2.8%), and more held layers by 0.11 eV (7.6%), where the percentages are of those energies' mean size.", "method": "Plane-wave PAW DFT in our DFT code. rev-vdW-DF2 made the structures and vibrations, from starts that learned potentials proposed, and r²SCAN+rVV10, optB88-vdW and RPBE are single points on those structures. optB88-vdW is close kin to rev-vdW-DF2, so their agreement shows little, and RPBE has no dispersion, so it binds large fragments too weakly. A star marks what is adsorbed. Each fragment is alone in its cell on a clean face, where a film that grows is crowded and rough. Energies are electronic, with no zero-point energy unless they say so. The slab is Al48Sc16, with its lowest 32 atoms held, in a cell of 1.16 nm² by 25 Å, with a dipole correction. Its k-mesh is 2×2 shifted for structures and 3×3 shifted for energies, which are extrapolated from a Gaussian smearing of 0.2 eV. Each energy had a search for lower electronic states. rev-vdW-DF2's also tested for a magnet, and the other methods have spin only where it found one. Wavenumbers are with the slab held still, so by the reduced mass the stretch of a bond to one of its atoms is too low, by up to about half where that atom is much the lighter. Reactants and products are each at their lowest found, and apart, from runs that aren't among those timed here. For a metal complex that any cycle doses, a whole silane, H2, O2, O3 and N2O, that is only among the forms in which it lands from the gas. Atoms count as bonded within 1.22 times the sum of their covalent radii plus 0.1 Å, and hollows of different stacking aren't told apart.", "search": "The learned potential PET-MAD began 18 scans and 40 guesses with the bonds half made, and refined the lowest, which it also tried at 24 other places. Another learned potential climbed from 32 copies of the lowest tops. DFT tried 3 of the lowest paths, and a lower one may exist. Moves between sites and conformers are taken to be faster than the step. One calculator jumped between all these structures, which is the likely cause of any warning on its trajectory's energy.", "known_errors": ["Against 15 barriers of small molecules on Ru, Rh, Ir and NiAl, derived from measurements (three are those of functionals that match molecular beams, one of them RPBE), the mean absolute error was 0.41 eV (46% of the mean size) in rev-vdW-DF2, 0.50 (55%) in r²SCAN+rVV10, 0.35 (39%) in optB88-vdW and 0.16 (18%) in RPBE. On average rev-vdW-DF2 put the 7 from the gas 0.56 eV (77%) too low, the 5 splittings on the surface 0.29 eV (31%) too low and the 3 recombinations 0.28 eV (22%) too high. In rev-vdW-DF2, 29 differences between them of over 0.2 eV (0.87 on average) were 58% off, and 86% had the right sign. So rev-vdW-DF2 missed our pass mark (0.2 eV and 25%, with differences under 50% off and 85% right in sign). RPBE met it. Trends between faces are barely tested. No measured case had a halogen, a precursor or a large ligand, or was on Mo or a silicide.", "In all 26 whole reactions that were checked against tabulated enthalpies (of metal halides, carbonyls and RuO₄), all four methods put the way from the gaseous precursor to the film too far uphill, by a mean 1.6 to 1.9 eV a molecule (47% to 57% of the mean size). Their spread doesn't show this error, and how it's shared among the steps is unknown.", "A random 162 steps were searched again on PET-MAD alone, about three times as hard and from another seed. In rev-vdW-DF2 its top was over 0.1 eV lower (about 14% of a typical barrier) in 24, and that much higher in 11. Only 10 of the lower ones were converged saddles that lead to the products, and those were at most 0.5 eV lower.", "As a test of the program alone, VASP made r²SCAN+rVV10 single points on the same structures for 1099 steps of smaller fragments without spin. Its barriers differed from our DFT code's by a mean 0.004 eV (0.6% of their mean size), and by at most 0.03."], "outcome": "On the lowest proposed path DFT found no saddle, and its start relaxed straight to the products. The top is no stationary point: DFT relaxed it with its reacting coordinates held where PET-MAD's path was highest, and with springs on any other bond within the adsorbate that was about to part.", "top_above_the_reactants_eV": {"r²SCAN+rVV10": -0.05, "optB88-vdW": 0.05, "RPBE": 0.12}, "reaction_energy_eV": {"rev-vdW-DF2": -0.19, "r²SCAN+rVV10": -0.24, "optB88-vdW": -0.1, "RPBE": -0.11, "range": "0.14 eV, 87% of their mean size (0.14 eV without RPBE)", "signs": "agree"}, "rates": {"about": "By transition-state theory, at kT/h over the highest in free energy of the top and the two sides, with no tunnelling, diffusion or count of equivalent paths. Where two fragments meet, a constant is per site, and is to be multiplied by both coverages. The adsorbate's atoms vibrate harmonically on a rigid slab, with imaginary modes and those under 50 cm⁻¹ raised to that, which understates the entropy of what is loosely bound.", "°C": [200, 300, 400], "forward": {"rev-vdW-DF2_zero_point_change_to_the_top_eV": 0.0, "rev-vdW-DF2_prefactor_over_the_top_at_300_°C_per_s": "4.4e+11", "log10_rate_constant_per_s": {"rev-vdW-DF2": [11.9, 11.8, 11.8], "r²SCAN+rVV10": [12.2, 12.1, 12.0], "optB88-vdW": [11.1, 11.2, 11.3], "RPBE": [10.3, 10.5, 10.7], "range": [1.9, 1.6, 1.3], "range_without_RPBE": [1.1, 0.9, 0.7]}}, "backward": {"rev-vdW-DF2_zero_point_change_to_the_top_eV": 0.03, "rev-vdW-DF2_prefactor_over_the_top_at_300_°C_per_s": "4.7e+11", "log10_rate_constant_per_s": {"rev-vdW-DF2": [9.6, 9.9, 10.2], "r²SCAN+rVV10": [9.4, 9.7, 10.0], "optB88-vdW": [9.8, 10.1, 10.3], "RPBE": [9.0, 9.4, 9.7], "range": [0.8, 0.7, 0.6], "range_without_RPBE": [0.4, 0.4, 0.3]}}}, "in_rev-vdW-DF2": {"apart": {"AlH(CH3)2Br*": "Al to 1 Sc; Br to 1 Sc; H to 1 Al and 1 Sc", "AlH(CH3)2*": "Al to 2 Al and 1 Sc; C to 1 Sc; H to 1 Al and 1 Sc", "Br*": "Br to 2 Al and 1 Sc"}, "along_the_path": {"top": {"eV_against_the_top_on_the_structures_mesh": 0.0, "parting_Al1–Br2_Å": 2.8, "bonded": "Al to 2 Al and 1 Sc; Br to 1 Al and 1 Sc; H to 1 Al and 1 Sc"}, "after": {"eV_against_the_top_on_the_structures_mesh": -0.13, "parting_Al1–Br2_Å": 3.63, "bonded": "Al to 2 Al and 1 Sc; Br to 1 Al and 1 Sc; C to 1 Sc; H to 1 Al and 1 Sc"}}, "at_the_top": {"bonds_to_the_slab_Å": {"Al1–Al(s)": [2.7, 2.94], "Al1–Sc(s)": [2.88], "Br2–Sc(s)": [2.79], "Br2–Al(s)": [2.97], "H11–Al(s)": [1.81], "H11–Sc(s)": [2.06]}, "own_bonds_Å": {"Al1–Br2": 2.8, "Al1–C3": 2.0, "Al1–C7": 1.97, "Al1–H11": 1.9}, "bader_charge_e": -1.07, "bader_charges_e": {"Al1": 1.98, "Br2": -0.72, "C3": -0.73, "C7": -0.71}, "work_function_eV": {"clean": 4.43, "with_it": 4.38}, "d_band_centre_of_the_bonded_atoms_when_clean_eV": 1.95, "largest_move_of_a_slab_atom_Å": 0.24, "wavenumbers_cm-1": "24 59 75 86 107 123 126 140 162 173 196 233 535 586 601 644 660 695 763 972 1155 1174 1212 1350 1393 1397 1399 2813 2921 2942 2993 2999 3014", "structure_Å": "Al1 0.00 0.00 2.15; Br2 0.02 -2.80 2.26; C3 -1.77 0.70 2.78; H4 -1.53 1.42 3.58; H5 -2.52 1.21 2.14; H6 -2.32 -0.15 3.23; C7 1.52 0.14 3.38; H8 2.39 -0.47 3.08; H9 1.21 -0.19 4.39; H10 1.86 1.19 3.46; H11 0.19 1.59 1.14; Sc(s) -1.49 1.22 0.01; Al(s) 1.44 1.20 -0.12; Al(s) -0.11 -1.23 -0.26; Sc(s) 1.30 -3.75 -0.04"}}, "notes": ["Another path has a saddle in rev-vdW-DF2, at +0.31 eV from this top.", "In r²SCAN+rVV10 the top lies below the reactants or the products, so the barrier is only the rise to the higher of those."], "run_times": ["a search for a fragment's poses with the learned potential PET-MAD (75 atoms): 687 s on 16 vCPUs (AMD EPYC).", "a search for a step's saddles with the learned potential PET-MAD (75 atoms): 1,695 s on 16 vCPUs (AMD EPYC).", "rev-vdW-DF2 search for a saddle and its ends in our DFT code, with the learned potential PET-MAD choosing the steps, 2 runs (75 atoms): 295 to 681 s each on 16 vCPUs (AMD EPYC).", "rev-vdW-DF2 relaxation of a slab in our DFT code (64 atoms): 17 s on 16 vCPUs (AMD EPYC).", "rev-vdW-DF2 single point on a slab in our DFT code, with a search for lower electronic states, 3 runs (64 to 75 atoms): 14 to 203 s each on 16 vCPUs (AMD EPYC).", "r²SCAN+rVV10 single point on a slab in our DFT code, with a search for lower electronic states, 2 runs (64 to 75 atoms): 59 to 139 s each on 16 vCPUs (AMD EPYC).", "optB88-vdW single point on a slab in our DFT code, with a search for lower electronic states, 2 runs (64 to 75 atoms): 23 to 53 s each on 16 vCPUs (AMD EPYC).", "RPBE single point on a slab in our DFT code, with a search for lower electronic states, 2 runs (64 to 75 atoms): 12 to 30 s each on 16 vCPUs (AMD EPYC).", "searches for saddles and their ends with a learned potential, and not DFT (75 atoms): 12 s on one shared H100.", "rev-vdW-DF2 force constants of an adsorbate by finite differences in our DFT code, 2 runs (75 atoms): 379 to 532 s each on 16 vCPUs (AMD EPYC)."]}